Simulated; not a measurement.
{"material": "amorphous Sc₀.₇Y₀.₃O₁.₅ on GaN", "family": "amorphous insulators on GaN and silicon carbide", "design": {"channel": "GaN", "host": "Sc", "guest": "Y", "share": 0.3, "nitrogen": 0}, "what": "one cell of amorphous Sc₀.₇Y₀.₃O₁.₅", "formula": "Sc28Y12O60", "method": "Quenched from the melt with the learned potential PET-MAD, which also gave the vibrations, and relaxed with its cell in r²SCAN (our DFT code). The gap with vibrations is from one snapshot, so its difference from the gap at rest is noisy. A gap is at Γ. It passes over one filled level for every 20 anions, and up to as many empty ones that are spread over fewer than ten atoms. Our DFT code is version 0.2.0, and VASP is version 6.6.1, in our patched build r10. PET-MAD gives forces in two ways, as the gradient of its energy and by a quicker direct prediction, which needn't agree with it. This cell was quenched with the gradient, and the glasses in the method's own check against measurements with the direct forces. The optical permittivity is from r²SCAN in VASP.", "check_against_measurements": {"summary": "Barriers for holes were compared with 18 photoemission values from three groups, mostly of simple oxides on GaN. A change of insulator within one group's values was 0.63 eV off, against 1.03 eV for predicting no change, but among the metal oxides alone it was hardly better than predicting no change. Barriers for electrons failed the same check (1.6 eV off, no better than no change), and oxynitrides, the interface's own dipole and the other properties are unchecked.", "properties": {"barrier for holes": {"bar": "missed, with an error in a change of 0.63 eV, where 0.5 was allowed and predicting no change gives 1.03", "least_change_taken_as_resolved": "0.65 eV"}}, "failed": {"barrier for electrons": "an error in a change of 1.63 eV, against a bar of 0.50 and 1.60 for predicting no change"}}, "known_limit": "Against 12 measured cases on GaN and SiC, ten of this method's conduction edges were within about 0.8 eV, as often high as low. MgO's was about 3 eV too low, and that of an oxide of Al and Ti 1.5 eV too high. So a change in the barrier for electrons between insulators was no better than predicting none.", "caveats": ["By our own rule, a cell is partly crystallised if its cations' strongest Bragg peak is over half a perfect crystal's. Glassy ones have 0.15 to 0.4 of it, and some lie between.", "The hybrid's gaps of these glasses can miss those of real films by about 2 eV either way. Silica's is 9.9 eV against a measured 8.9 (Afanas'ev and Stesmans, 2000), and MgO's barriers on GaN are 2.3 eV for holes and 0.1 for electrons, against a measured 1.2 and 2.8 (Supardan and colleagues, 2019)."], "quench_ps": 14.1, "partly_crystallised": false, "density_g_cm3": 4.199, "optical_permittivity_zz": 4.123, "gap_ev": {"r2scan": 4.464, "hse06": 5.682, "dielectric_dependent_pbe0": 6.364, "dielectric_dependent_pbe0_with_vibrations": 6.135}, "cations": {"Sc": {"anions_around": 5.893, "median_bond_angstrom": 2.12}, "Y": {"anions_around": 6.417, "median_bond_angstrom": 2.297}}, "largest_force_left_ev_angstrom": 0.041, "structure_from_learned_potential": {"lattice_angstrom": [[10.938, 0.0, 0.0], [0.0, 10.938, 0.0], [0.0, 0.0, 10.938]], "sites_fractional": [["Y", 0.4612, 0.7959, 0.1726], ["Y", 0.343, 0.3764, 0.5083], ["O", 0.076, 0.492, 0.8117], ["Sc", 0.5199, 0.5681, 0.0015], ["Sc", 0.5679, 0.415, 0.7611], ["O", 0.3134, 0.2395, 0.8468], ["Y", 0.217, 0.8671, 0.8787], ["Sc", 0.1447, 0.1764, 0.8678], ["O", 0.4471, 0.7932, 0.5647], ["O", 0.3815, 0.9596, 0.2675], ["Sc", 0.2732, 0.5546, 0.2166], ["O", 0.8701, 0.814, 0.0909], ["Y", 0.7094, 0.1567, 0.7904], ["Sc", 0.909, 0.3995, 0.8078], ["O", 0.6651, 0.5347, 0.887], ["O", 0.7225, 0.7883, 0.5948], ["O", 0.2199, 0.0266, 0.7493], ["Y", 0.3114, 0.0572, 0.4306], ["O", 0.45, 0.2098, 0.3744], ["O", 0.2503, 0.195, 0.568], ["Sc", 0.7055, 0.6681, 0.7369], ["Sc", 0.0684, 0.2613, 0.5675], ["Y", 0.9236, 0.1364, 0.0489], ["O", 0.1763, 0.9041, 0.4805], ["O", 0.1206, 0.8728, 0.2037], ["O", 0.0674, 0.664, 0.5498], ["O", 0.1224, 0.56, 0.092], ["O", 0.9243, 0.3486, 0.4783], ["Sc", 0.0495, 0.6536, 0.7325], ["O", 0.8518, 0.5878, 0.424], ["Sc", 0.0335, 0.7216, 0.1434], ["O", 0.2463, 0.6955, 0.7753], ["Sc", 0.5767, 0.9116, 0.6393], ["O", 0.5696, 0.2724, 0.1329], ["Sc", 0.0359, 0.5024, 0.4174], ["Sc", 0.0871, 0.9809, 0.6233], ["Sc", 0.886, 0.7385, 0.5247], ["Y", 0.6267, 0.8936, 0.9324], ["O", 0.6066, 0.5197, 0.3901], ["Sc", 0.2304, 0.7148, 0.4593], ["O", 0.5355, 0.0327, 0.8028], ["O", 0.6396, 0.4988, 0.142], ["Y", 0.2325, 0.5358, 0.9262], ["Sc", 0.5445, 0.3764, 0.2867], ["Sc", 0.7174, 0.357, 0.0292], ["Sc", 0.7295, 0.6018, 0.2802], ["O", 0.0655, 0.7498, 0.9481], ["O", 0.3187, 0.4018, 0.0682], ["O", 0.0768, 0.0193, 0.9597], ["O", 0.4928, 0.2844, 0.6377], ["O", 0.9096, 0.0536, 0.2326], ["O", 0.0065, 0.8529, 0.7237], ["O", 0.3518, 0.5804, 0.5429], ["O", 0.6976, 0.0666, 0.6141], ["O", 0.8704, 0.5834, 0.687], ["O", 0.7468, 0.3483, 0.7073], ["O", 0.6073, 0.949, 0.1229], ["Sc", 0.5077, 0.6678, 0.4477], ["Sc", 0.3881, 0.1341, 0.7111], ["O", 0.7899, 0.7627, 0.8708], ["O", 0.1728, 0.1142, 0.279], ["Sc", 0.9286, 0.8745, 0.9121], ["O", 0.0254, 0.2407, 0.7454], ["O", 0.887, 0.5931, 0.1771], ["O", 0.3443, 0.8944, 0.023], ["O", 0.3632, 0.4207, 0.31], ["Y", 0.7496, 0.4496, 0.5339], ["Y", 0.5215, 0.0985, 0.2143], ["O", 0.8458, 0.2992, 0.166], ["O", 0.1371, 0.635, 0.3221], ["O", 0.5484, 0.7754, 0.7826], ["O", 0.1524, 0.4167, 0.5241], ["O", 0.372, 0.6913, 0.3241], ["O", 0.8734, 0.4789, 0.9731], ["O", 0.4225, 0.5158, 0.8398], ["O", 0.0054, 0.0939, 0.4948], ["O", 0.7983, 0.0136, 0.9184], ["O", 0.587, 0.5574, 0.637], ["Sc", 0.4211, 0.2735, 0.9932], ["Sc", 0.7858, 0.6419, 0.0119], ["O", 0.3658, 0.6399, 0.0749], ["O", 0.6779, 0.0694, 0.3463], ["O", 0.5832, 0.2908, 0.8989], ["O", 0.6095, 0.7192, 0.044], ["Sc", 0.2458, 0.9939, 0.1426], ["O", 0.0909, 0.3891, 0.2688], ["Sc", 0.0415, 0.9723, 0.3394], ["Sc", 0.4159, 0.6615, 0.7018], ["Y", 0.763, 0.9069, 0.2539], ["Sc", 0.9843, 0.4337, 0.1193], ["O", 0.3413, 0.1536, 0.1027], ["O", 0.8329, 0.2579, 0.9191], ["O", 0.6308, 0.7533, 0.311], ["O", 0.9103, 0.8485, 0.3845], ["Sc", 0.5919, 0.1603, 0.4995], ["O", 0.0864, 0.2679, 0.0379], ["O", 0.6799, 0.3027, 0.4119], ["Y", 0.8459, 0.2061, 0.3519], ["Sc", 0.2121, 0.2768, 0.1852], ["O", 0.4582, 0.0387, 0.5634]]}, "structure_after_r2scan": {"lattice_angstrom": [[10.632, 0.077, -0.208], [0.077, 11.119, -0.056], [-0.208, -0.056, 10.997]], "sites_fractional": [["Y", 0.4589, 0.7954, 0.1742], ["Y", 0.3481, 0.3791, 0.5097], ["O", 0.0629, 0.4994, 0.8107], ["Sc", 0.5202, 0.5684, 0.9983], ["Sc", 0.5725, 0.4183, 0.7613], ["O", 0.3153, 0.2419, 0.8446], ["Y", 0.2192, 0.8658, 0.8719], ["Sc", 0.1513, 0.1735, 0.8771], ["O", 0.4241, 0.7924, 0.5611], ["O", 0.3787, 0.9601, 0.267], ["Sc", 0.2782, 0.5552, 0.2189], ["O", 0.8739, 0.8146, 0.0896], ["Y", 0.7071, 0.154, 0.7936], ["Sc", 0.9138, 0.3829, 0.8217], ["O", 0.6646, 0.5504, 0.8763], ["O", 0.6904, 0.7765, 0.5716], ["O", 0.2181, 0.0305, 0.7499], ["Y", 0.3065, 0.0616, 0.4248], ["O", 0.4459, 0.206, 0.3713], ["O", 0.2539, 0.1995, 0.5657], ["Sc", 0.6989, 0.6717, 0.7315], ["Sc", 0.0709, 0.2661, 0.5746], ["Y", 0.9327, 0.1344, 0.0589], ["O", 0.1759, 0.9106, 0.4832], ["O", 0.1241, 0.8722, 0.2098], ["O", 0.067, 0.6713, 0.5438], ["O", 0.1227, 0.557, 0.0927], ["O", 0.9269, 0.3514, 0.4775], ["Sc", 0.0461, 0.6572, 0.7231], ["O", 0.8512, 0.5825, 0.4133], ["Sc", 0.0393, 0.7211, 0.1463], ["O", 0.2407, 0.6918, 0.7759], ["Sc", 0.5647, 0.91, 0.6389], ["O", 0.5753, 0.2613, 0.1363], ["Sc", 0.0422, 0.5058, 0.419], ["Sc", 0.0827, 0.9822, 0.6229], ["Sc", 0.873, 0.7311, 0.5135], ["Y", 0.6228, 0.893, 0.9339], ["O", 0.6049, 0.5196, 0.3849], ["Sc", 0.2399, 0.723, 0.4572], ["O", 0.5331, 0.0339, 0.8034], ["O", 0.6297, 0.487, 0.1385], ["Y", 0.2281, 0.54, 0.927], ["Sc", 0.5447, 0.3715, 0.2861], ["Sc", 0.7205, 0.3472, 0.0396], ["Sc", 0.7227, 0.5982, 0.2675], ["O", 0.0746, 0.7525, 0.9574], ["O", 0.3274, 0.404, 0.0683], ["O", 0.09, 0.0191, 0.9734], ["O", 0.4996, 0.281, 0.6406], ["O", 0.9043, 0.0503, 0.2341], ["O", 0.0164, 0.8579, 0.7346], ["O", 0.3469, 0.58, 0.5385], ["O", 0.6993, 0.0589, 0.6204], ["O", 0.8626, 0.6071, 0.6647], ["O", 0.7553, 0.3537, 0.7117], ["O", 0.6042, 0.9455, 0.1226], ["Sc", 0.5254, 0.6764, 0.4558], ["Sc", 0.3846, 0.1389, 0.7072], ["O", 0.7907, 0.7664, 0.8655], ["O", 0.166, 0.1174, 0.269], ["Sc", 0.9311, 0.8748, 0.9178], ["O", 0.0292, 0.239, 0.7516], ["O", 0.8858, 0.5954, 0.1722], ["O", 0.347, 0.8952, 0.0219], ["O", 0.3599, 0.4139, 0.3102], ["Y", 0.7525, 0.4508, 0.5319], ["Y", 0.5182, 0.0937, 0.2143], ["O", 0.8525, 0.2957, 0.174], ["O", 0.1387, 0.6354, 0.3199], ["O", 0.5397, 0.7791, 0.7785], ["O", 0.1548, 0.4196, 0.5366], ["O", 0.3791, 0.6904, 0.3247], ["O", 0.8656, 0.4681, 0.9788], ["O", 0.4197, 0.5155, 0.836], ["O", 0.0058, 0.1009, 0.4935], ["O", 0.7978, 0.0125, 0.9241], ["O", 0.5816, 0.5549, 0.6325], ["Sc", 0.4247, 0.2739, 0.9946], ["Sc", 0.7917, 0.6425, 0.0027], ["O", 0.3661, 0.6406, 0.0738], ["O", 0.6784, 0.066, 0.3507], ["O", 0.5867, 0.2996, 0.9016], ["O", 0.6182, 0.7143, 0.0505], ["Sc", 0.2369, 0.9951, 0.1339], ["O", 0.0988, 0.393, 0.2734], ["Sc", 0.0419, 0.9697, 0.3408], ["Sc", 0.4071, 0.6562, 0.6979], ["Y", 0.7636, 0.9036, 0.2518], ["Sc", 0.9867, 0.4348, 0.125], ["O", 0.3373, 0.1533, 0.0961], ["O", 0.8363, 0.248, 0.9261], ["O", 0.6355, 0.7517, 0.311], ["O", 0.9115, 0.8528, 0.3905], ["Sc", 0.5946, 0.154, 0.4993], ["O", 0.0887, 0.2737, 0.0384], ["O", 0.6775, 0.2994, 0.4171], ["Y", 0.8487, 0.2028, 0.3563], ["Sc", 0.2213, 0.2793, 0.1898], ["O", 0.4554, 0.0395, 0.5609]]}, "run_times": ["r²SCAN and HSE06 on the channel's crystal in our DFT code (4 atoms): 11 s on 16 vCPUs (Intel Xeon).", "melt and quench of the insulator on the channel with PET-MAD, 10 runs (287 atoms): 957 to 1,281 s each on 16 vCPUs (AMD EPYC, Intel Xeon).", "r²SCAN relaxation of the stack in our DFT code, 10 runs (377 atoms): 318 to 1,004 s each on 16 vCPUs (AMD EPYC, Intel Xeon).", "melt, quench and vibrations of the glass with PET-MAD, on its energy's gradient, 6 runs (100 atoms): 3,804 to 4,006 s each on 4 vCPUs (AMD EPYC).", "r²SCAN relaxation of the glass in our DFT code, 6 runs (100 atoms): 79 to 200 s each on 16 vCPUs (AMD EPYC, Intel Xeon).", "levels of the glass in our DFT code, once with HSE06 and twice with dielectric-dependent PBE0, 6 runs (100 atoms): 194 to 535 s each on 16 vCPUs (AMD EPYC, Intel Xeon)."]}